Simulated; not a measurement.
{"material": "amorphous SiO₂/largely crystalline HfO₂ with an oxide layer of 50% Nb and 50% Tl", "family": "dipole layers between amorphous silica and largely crystalline hafnia", "design": {"dopant": "Nb", "codopant": "Tl", "share": 50}, "added_cations_1e14_per_cm2": {"Nb": 3.63, "Tl": 3.63}, "method": "Learned potentials made this structure. NEP89 quenched the two films, and PET-MAD relaxed them, and then, with every mass set to 25 u, melted the middle of the stack at 5000 K, held it at 3200 K for 4.5 ps, cooled it to 1400 K in 9 ps and then to 100 K, and relaxed it. r²SCAN at 500 eV (PAW, Γ point, dipole correction) then relaxed it for up to 12 steps, towards 0.12 eV/Å. Atoms tagged 0 stayed where the potentials put them, and those tagged 2 moved as one body. The undoped stacks' and crystalline oxides' values were calculated beforehand in the DFT code, with the same PAW files. A threshold shift is the vacuum step of a blank, which is the same stack with a layer of HfO₂, less this stack's.", "check_against_measurements": "This method missed its check: for six elements, differences between mean shifts were 0.32 V off, where 0.25 was allowed and predicting no change gives 0.44. That supports a large change's direction, and not its size. The other quantities are unchecked. No measured shift was compared for Nb. No measured shift was compared for Tl.", "limits": "There is no silicon channel, gate metal or fixed charge, and the layer was put at the interface by hand. The potentials have no explicit long-range electrostatics. PET-MAD's energies favour large dipoles more than r²SCAN's do, so it probably exaggerates differences between layers. The slab's free faces can set its gap. The melt's height is fixed by an assumed volume for each oxide, which the added thickness mostly repeats.", "note": "This is one small glass. Its step scatters from glass to glass by 0.6 to 1.2 V, depending on the layer, so only the mean of many is a prediction. A state's shares are as the DFT code divides it among the atoms, and another division would give other shares.", "zero_of_the_shifts": "The blank only adds HfO₂ to HfO₂, which should shift nothing, yet its vacuum step lies 0.26 ± 0.05 V from that of the stack with no layer, for an unknown cause. So the zero of these shifts is unsure by about that much, and those from the blank were mostly more negative than the measured ones.", "threshold_shift_of_all_cells_V": {"mean": -0.577, "standard_error": 0.077, "cells": 125, "mean_from_the_stack_with_no_layer": -0.313}, "r2SCAN": {"vacuum_step_hafnia_less_silica_eV": 0.932, "slab_gap_eV": 2.966, "highest_filled_state_shares": {"O": 0.6, "Si": 0.0, "Hf": 0.03, "Tl": 0.34, "Nb": 0.02}, "lowest_empty_state_shares": {"O": 0.45, "Si": 0.09, "Hf": 0.0, "Tl": 0.46, "Nb": 0.0}, "threshold_shift_V": -2.525, "largest_force_left_eV_per_angstrom": 0.096, "dopants": {"Nb": {"effective_coordination_number": 3.94, "oxygen_bond_angstrom": 1.878, "share_of_its_oxygens_on_Si": 0.12, "share_of_its_oxygens_on_Hf": 0.53}, "Tl": {"effective_coordination_number": 5.55, "oxygen_bond_angstrom": 2.796, "share_of_its_oxygens_on_Si": 0.67, "share_of_its_oxygens_on_Hf": 0.22}}, "Si_O_Si_bridges": 46, "oxygens_on_one_Si": 4, "O_O_bonds": 0}, "structure_from_the_learned_potentials": {"cell_angstrom": [10.5, 10.5, 30.0], "elements": "O O O Si O O Si O O Si Si Si O O Si Si O Si O Si O Si Si Si O O Si O Si O O O Si Si O O Si O O Si O O Si O O O O O O O O O O Si O Si Si O O Si O O O O O O O O Si O O O O O O O Hf Hf Hf Hf Hf Hf O Hf O Hf O O O O Hf O Hf O O O Hf O O Hf O O O O O O Hf Hf O O O O Hf Hf O O O O O O O O O O Hf O O O O O Hf Hf Hf Hf O Hf O Hf O O O O O Hf O O O Tl O Tl Nb O Tl O O O Nb O O Nb O Tl O Nb", "tags": "10010000100000111011110111110010001010000100001011110011000110000111010121122221211111121222112222112211111121212121211121222121221122221212122111111111111111111111", "positions_angstrom": [[6.936, 0.053, 14.393], [1.394, 6.51, 7.674], [8.62, 4.161, 5.417], [0.518, 6.508, 11.287], [8.257, 10.079, 8.957], [5.277, 7.773, 5.889], [3.845, 8.242, 6.457], [9.301, 0.424, 6.855], [4.789, 8.378, 10.326], [4.896, 7.31, 9.167], [1.675, 0.043, 9.043], [8.517, 4.153, 8.545], [9.757, 8.275, 7.588], [2.667, 0.768, 8.006], [7.855, 10.291, 10.523], [7.08, 2.461, 11.322], [5.688, 2.369, 12.194], [6.628, 7.547, 6.743], [4.342, 5.96, 9.897], [2.622, 0.343, 12.092], [4.021, 2.195, 10.133], [6.746, 9.006, 14.047], [4.367, 3.67, 6.46], [5.265, 9.365, 11.468], [8.567, 9.09, 11.344], [10.229, 5.074, 11.532], [8.593, 5.063, 11.403], [10.405, 7.548, 12.38], [2.022, 5.938, 6.292], [6.277, 7.185, 8.31], [6.232, 10.365, 10.623], [3.202, 4.806, 6.325], [3.911, 0.792, 6.995], [8.727, 9.536, 7.506], [6.517, 2.688, 9.784], [3.847, 7.892, 8.061], [8.795, 7.891, 12.429], [3.892, 2.138, 6.037], [4.679, 3.568, 8.049], [0.535, 7.675, 8.395], [0.061, 2.708, 6.586], [7.878, 3.732, 11.975], [7.195, 4.681, 6.087], [7.486, 8.92, 6.675], [1.434, 8.998, 8.639], [0.747, 5.16, 5.575], [8.064, 6.464, 12.014], [3.81, 9.864, 6.214], [0.085, 7.054, 9.816], [8.171, 1.25, 11.215], [6.197, 8.699, 12.56], [2.999, 1.894, 12.441], [7.202, 4.192, 7.625], [10.064, 4.243, 6.237], [5.663, 8.387, 15.055], [3.705, 5.867, 11.449], [5.148, 2.332, 8.978], [7.341, 6.294, 6.026], [0.371, 0.977, 8.841], [4.173, 2.7, 11.694], [2.065, 0.153, 10.586], [2.702, 7.331, 5.702], [9.688, 4.899, 7.688], [8.979, 2.593, 8.662], [5.714, 4.137, 5.609], [2.084, 6.185, 11.26], [3.766, 4.245, 11.728], [8.252, 5.028, 9.833], [9.943, 1.676, 7.71], [4.344, 6.688, 12.594], [5.21, 1.019, 7.991], [4.018, 10.054, 12.191], [10.057, 0.832, 24.583], [3.354, 7.438, 16.821], [6.896, 1.869, 20.054], [1.308, 3.226, 22.567], [3.06, 4.643, 23.048], [1.308, 1.98, 24.155], [8.313, 7.225, 24.158], [10.158, 5.669, 19.322], [6.56, 4.644, 23.048], [8.241, 3.296, 20.458], [3.049, 1.875, 20.649], [8.463, 8.253, 20.439], [3.099, 7.078, 20.75], [3.063, 0.305, 19.069], [8.344, 9.772, 19.093], [8.319, 8.474, 22.576], [0.566, 6.665, 16.454], [1.309, 5.753, 22.768], [10.06, 9.889, 23.061], [1.311, 8.475, 22.575], [1.304, 2.898, 20.378], [6.45, 7.632, 17.494], [10.064, 8.521, 24.537], [3.059, 8.523, 24.531], [8.309, 1.978, 24.153], [3.057, 3.276, 24.523], [6.4, 4.887, 17.274], [4.903, 8.859, 16.876], [10.058, 3.274, 24.528], [4.808, 0.505, 22.764], [10.194, 9.663, 20.88], [8.516, 4.503, 18.893], [6.518, 9.576, 20.946], [10.178, 7.081, 20.786], [4.986, 7.934, 20.555], [3.083, 5.508, 19.334], [4.811, 5.757, 22.76], [1.273, 4.332, 18.938], [6.557, 3.274, 24.519], [3.02, 4.383, 20.966], [3.057, 9.891, 23.057], [6.473, 0.124, 19.162], [3.064, 6.08, 24.576], [6.469, 4.259, 20.909], [8.311, 0.501, 22.769], [10.096, 4.4, 20.952], [1.389, 1.438, 18.829], [9.862, 1.936, 20.238], [3.059, 0.835, 24.579], [8.707, 7.013, 18.744], [1.307, 0.503, 22.77], [4.806, 3.231, 22.565], [6.558, 9.892, 23.056], [4.791, 1.332, 18.952], [6.561, 6.081, 24.575], [4.883, 9.211, 18.998], [8.315, 3.226, 22.567], [8.312, 5.754, 22.764], [10.139, 0.334, 19.026], [4.811, 2.924, 20.334], [4.807, 1.981, 24.149], [4.812, 7.227, 24.154], [10.06, 6.079, 24.58], [10.06, 4.64, 23.053], [1.148, 9.334, 18.702], [1.311, 7.226, 24.159], [6.822, 7.062, 20.513], [6.562, 8.523, 24.528], [2.931, 9.671, 20.814], [4.81, 8.479, 22.572], [6.556, 0.834, 24.577], [1.393, 8.253, 20.505], [1.392, 1.848, 15.517], [1.522, 10.397, 13.154], [3.388, 10.146, 17.161], [10.085, 3.656, 16.21], [9.429, 0.756, 14.621], [4.794, 3.034, 16.487], [0.714, 0.374, 14.85], [9.255, 0.94, 17.306], [1.835, 3.899, 9.43], [4.907, 6.379, 19.159], [6.474, 10.484, 17.075], [4.192, 3.916, 18.763], [6.809, 6.121, 18.464], [0.889, 9.36, 15.939], [1.447, 6.863, 18.873], [1.564, 7.955, 17.081], [8.242, 8.283, 13.903], [5.557, 5.825, 14.415], [7.417, 2.547, 15.802], [7.874, 0.875, 15.921]]}, "structure_after_r2SCAN": {"cell_angstrom": [10.5, 10.5, 30.0], "elements": "O O O Si O O Si O O Si Si Si O O Si Si O Si O Si O Si Si Si O O Si O Si O O O Si Si O O Si O O Si O O Si O O O O O O O O O O Si O Si Si O O Si O O O O O O O O Si O O O O O O O Hf Hf Hf Hf Hf Hf O Hf O Hf O O O O Hf O Hf O O O Hf O O Hf O O O O O O Hf Hf O O O O Hf Hf O O O O O O O O O O Hf O O O O O Hf Hf Hf Hf O Hf O Hf O O O O O Hf O O O Tl O Tl Nb O Tl O O O Nb O O Nb O Tl O Nb", "tags": "10010000100000111011110111110010001010000100001011110011000110000111010121122221211111121222112222112211111121212121211121222121221122221212122111111111111111111111", "positions_angstrom": [[7.229, -0.081, 14.761], [1.394, 6.51, 7.674], [8.62, 4.161, 5.417], [0.556, 6.478, 11.275], [8.257, 10.079, 8.957], [5.277, 7.773, 5.889], [3.845, 8.242, 6.457], [9.301, 0.424, 6.855], [4.956, 8.307, 10.385], [4.896, 7.31, 9.167], [1.675, 0.043, 9.043], [8.517, 4.153, 8.545], [9.757, 8.275, 7.588], [2.667, 0.768, 8.006], [7.895, 10.276, 10.54], [7.094, 2.447, 11.312], [5.706, 2.328, 12.183], [6.628, 7.547, 6.743], [4.325, 5.954, 9.871], [2.642, 0.278, 12.101], [4.032, 2.166, 10.132], [6.926, 8.948, 14.24], [4.367, 3.67, 6.46], [5.353, 9.321, 11.55], [8.618, 9.078, 11.35], [10.248, 5.047, 11.486], [8.607, 5.06, 11.391], [10.469, 7.517, 12.365], [2.022, 5.938, 6.292], [6.277, 7.185, 8.31], [6.282, 10.328, 10.666], [3.202, 4.806, 6.325], [3.911, 0.792, 6.995], [8.727, 9.536, 7.506], [6.525, 2.679, 9.773], [3.847, 7.892, 8.061], [8.864, 7.869, 12.428], [3.892, 2.138, 6.037], [4.679, 3.568, 8.049], [0.535, 7.675, 8.395], [0.061, 2.708, 6.586], [7.888, 3.726, 11.946], [7.195, 4.681, 6.087], [7.486, 8.92, 6.675], [1.434, 8.998, 8.639], [0.747, 5.16, 5.575], [8.106, 6.474, 11.971], [3.81, 9.864, 6.214], [0.11, 7.041, 9.81], [8.204, 1.252, 11.197], [6.242, 8.833, 12.764], [3.006, 1.84, 12.436], [7.202, 4.192, 7.625], [10.064, 4.243, 6.237], [5.958, 8.19, 15.267], [3.747, 5.833, 11.447], [5.148, 2.332, 8.978], [7.341, 6.294, 6.026], [0.371, 0.977, 8.841], [4.182, 2.654, 11.703], [2.036, 0.154, 10.592], [2.702, 7.331, 5.702], [9.688, 4.899, 7.688], [8.979, 2.593, 8.662], [5.714, 4.137, 5.609], [2.115, 6.138, 11.259], [3.771, 4.201, 11.699], [8.25, 5.031, 9.822], [9.943, 1.676, 7.71], [4.417, 6.641, 12.582], [5.21, 1.019, 7.991], [4.046, 10.02, 12.114], [10.628, 0.374, 24.959], [3.918, 7.086, 17.044], [7.484, 1.452, 20.427], [1.878, 2.767, 22.943], [3.631, 4.184, 23.425], [1.878, 1.522, 24.531], [8.884, 6.766, 24.534], [10.716, 5.258, 19.682], [7.13, 4.185, 23.424], [8.803, 2.893, 20.837], [3.602, 1.445, 21.021], [9.022, 7.828, 20.807], [3.661, 6.628, 21.133], [3.628, -0.09, 19.48], [8.897, 9.362, 19.478], [8.89, 8.016, 22.952], [1.153, 6.285, 16.786], [1.88, 5.295, 23.144], [10.631, 9.43, 23.437], [1.882, 8.016, 22.951], [1.859, 2.471, 20.761], [7.004, 7.298, 17.753], [10.634, 8.063, 24.914], [3.63, 8.065, 24.907], [8.88, 1.519, 24.529], [3.628, 2.817, 24.9], [6.975, 4.573, 17.548], [5.431, 8.547, 17.224], [10.629, 2.815, 24.905], [5.379, 0.046, 23.14], [10.77, 9.227, 21.242], [9.065, 4.117, 19.271], [7.073, 9.135, 21.318], [10.739, 6.649, 21.14], [5.532, 7.515, 20.911], [3.655, 5.086, 19.716], [5.382, 5.299, 23.136], [1.842, 3.911, 19.309], [7.127, 2.816, 24.895], [3.598, 3.938, 21.332], [3.628, 9.433, 23.433], [7.032, -0.291, 19.571], [3.635, 5.622, 24.953], [7.031, 3.827, 21.298], [8.882, 0.043, 23.145], [10.669, 3.975, 21.311], [1.939, 1.025, 19.21], [10.411, 1.521, 20.593], [3.629, 0.376, 24.956], [9.282, 6.633, 19.081], [1.877, 0.044, 23.146], [5.377, 2.772, 22.941], [7.129, 9.434, 23.433], [5.361, 0.915, 19.366], [7.131, 5.622, 24.952], [5.432, 8.808, 19.357], [8.885, 2.767, 22.943], [8.882, 5.296, 23.141], [10.691, -0.088, 19.403], [5.386, 2.508, 20.723], [5.378, 1.522, 24.525], [5.383, 6.769, 24.531], [10.63, 5.62, 24.957], [10.631, 4.182, 23.429], [1.688, 8.913, 19.041], [1.881, 6.767, 24.535], [7.375, 6.645, 20.817], [7.132, 8.064, 24.905], [3.502, 9.216, 21.18], [5.381, 8.021, 22.949], [7.127, 0.376, 24.953], [1.956, 7.822, 20.869], [1.854, 1.398, 15.686], [1.653, 10.202, 13.196], [3.923, 9.783, 17.55], [10.803, 3.101, 16.882], [9.83, 0.224, 14.975], [5.42, 2.761, 16.848], [1.136, -0.071, 15.067], [9.818, 0.494, 17.654], [1.765, 3.792, 9.599], [5.445, 6.026, 19.447], [7.01, 10.097, 17.468], [4.801, 3.515, 19.142], [7.372, 5.802, 18.743], [1.53, 8.943, 16.141], [2.039, 6.451, 19.212], [2.134, 7.583, 17.406], [8.374, 8.2, 13.915], [5.13, 5.801, 14.772], [8.004, 2.198, 16.325], [8.364, 0.505, 16.328]]}, "run_times": ["melt and quench of 2 cells with the learned potential PET-MAD, 64 runs (164 atoms): 2,164 to 11,485 s each on 4 vCPUs (AMD EPYC, Intel Xeon).", "r²SCAN relaxation, 126 runs (164 atoms): 118 to 1,470 s each on 16 vCPUs (AMD EPYC, Intel Xeon).", "HSE06 single point, 4 runs (164 atoms): 446 to 1,003 s each on 16 vCPUs (AMD EPYC, Intel Xeon)."]}